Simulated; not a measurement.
{"formula": "LaNiAsN", "space_group": "P4/nmm", "property": "plasma frequency and Fermi velocity", "method": {"name": "r²SCAN", "program": "The DFT code and BoltzTraP2 26.3.1", "known_error": "In our tests on 28 metals, its plasma frequencies missed the measured ones by 13% in the median and were mostly too high, most of all in the magnets Fe and FeSn, at 1.7 and 2.6 times the measured."}, "notes": ["BoltzTraP2 interpolated the bands from 164 irreducible k-points. The sums over the Fermi surface are at 300 K, without spin–orbit coupling. The plasma frequency is Drude's, unscreened. All electrons are taken to have one mean free path λ, which isn't calculated. Correlations that make electrons heavier are left out."], "values": {"plasma_frequency_eV": 3.28, "rms_fermi_velocity_1e5_m_per_s": 4.43, "resistivity_times_mean_free_path_1e-16_ohm_m2": 21.0, "lowest_plasma_frequency_eV": 2.13, "highest_plasma_frequency_eV": 3.73, "resistivity_times_mean_free_path_along_best_axis_1e-16_ohm_m2": 16.9, "resistivity_times_mean_free_path_along_worst_axis_1e-16_ohm_m2": 41.7}, "structure": {"origin_choice": 2, "cell": {"a": 3.898, "c": 8.399}, "sites": [["La", "2c", 0.25, 0.25, 0.3392], ["Ni", "2a", 0.75, 0.25, 0], ["As", "2c", 0.25, 0.25, 0.8532], ["N", "2c", 0.25, 0.25, 0.6263]], "relaxed_in": "r²SCAN", "starting_structure": "a calculated one from the Alexandria database"}, "ground_state": {"method": "r²SCAN", "program": "dft", "energy_above_hull_meV_per_atom": 0, "magnetic_order": "none"}, "notes_on_the_results": {"notes": ["The plasma frequency is 3.73 eV in the ab plane and 2.13 along c, with a root mean square of 3.28. On their own k-mesh, these sums have 0.34 states per eV and atom at the Fermi level.", "The resistivity times λ is 16.9 × 10⁻¹⁶ Ω m² in the ab plane and 41.7 along c, with a harmonic mean of 21.0."]}, "run_times": {"this_property": ["r²SCAN single point with band energies, 2 runs (8 atoms, 384 k-points): 17 s (bands at 72 k-points) and 19 s (bands at 164 k-points) on 4 vCPUs (AMD EPYC).", "r²SCAN single point with band energies (8 atoms, 384 k-points, bands at 320 k-points): 11 s on 16 vCPUs (AMD EPYC).", "BoltzTraP2, band interpolation and Boltzmann transport, 2 runs (8 atoms, 4 bands): 4 s (72 irreducible k-points) and 4 s (164 irreducible k-points) on 4 vCPUs (AMD EPYC).", "Together these used 5.9 vCPU-minutes."]}}